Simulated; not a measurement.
{"molecule": "W(CO)2(NO)", "what": "The cross section and rate for the ionisation of dicarbonyl(nitrosyl)tungsten by electrons, with its polarisability, in the gas", "formula": "C2NO3W", "ligands": {"CO": "carbonyl", "NO": "nitrosyl"}, "about": "Each species is calculated as one molecule in vacuum, in its lowest form found. Molecules are chosen to fill series, and some have never been made.", "series": ["The ions of M(CO)2(NO), in the gas", "The ions of W(CO)2L (L neutral), in the gas", "The ions of W(CO)ₙ(NO), in the gas"], "method": {"structure": "The lowest form found of the neutral, a doublet, from starts that the learned potential OrbMol-v2 proposed. It was relaxed in ωB97X-D3(BJ), in PySCF.", "cross_section": "The binary-encounter-Bethe (BEB) model of Kim and Rudd (Phys. Rev. A 50, 3954), a formula with no fitted constant, on the binding and kinetic energies of Hartree–Fock orbitals from PySCF 2.15.1. Those are in def2-TZVP. The level with the largest share (86%) of the orbital that ωB97X-D3(BJ)'s ion lacks is moved to ωB97M-V's vertical ionisation energy, as is any that lies above that, and the others keep Hartree–Fock's energies, which are often too deep. The rates depend strongly on those levels, so they're rougher than the peak. It's the total over all the ions that a collision gives, but leaves out excitation followed by autoionisation. Orbitals of like energies are listed together. Atoms beyond Ne have that basis uncontracted, and SBKJC core potentials, after Huo and Kim (Chem. Phys. Lett. 319, 576). Ionisation from those cores is left out.", "on_G₀W₀'s_levels": "The same sum, on ωB97X-D3(BJ)'s orbitals in that basis, with their binding energies from PySCF's G₀W₀ (density-fitted, by analytic continuation), and with no level moved. Each estimates a band of the photoelectron spectrum, without spin–orbit coupling, though beyond about 20 eV a real band often breaks up into satellites. Levels that DFT puts deeper than 40 eV only keep DFT's energies, and are marked so. A level's make-up is Löwdin's, in the free atoms' orbitals. Each spin has levels of its own, which only roughly stand for the ion's multiplets.", "dipole_and_polarisability": "ωB97M-V without its VV10 term, in PySCF, with all electrons in x2c-TZVPPall and diffuse functions. The polarisability is the electronic part alone, from the dipole in small static fields."}, "checks_against_measurements": ["On 1 measured peak cross section of a transition metal's compound, BEB on Hartree–Fock's levels is off by 0.30 Å² (2.0%), but that is too few to judge. BEB on G₀W₀'s levels is off by 9.7%.", "The rates, and the cross sections away from the peak, aren't checked.", "On 23 measured first photoelectron bands of transition metals' compounds (mostly closed shells), G₀W₀ is off by a mean of 0.25 eV (2.6%) and at most 0.7 eV, which passes the limit of 5% that was set beforehand. Their deeper levels aren't checked.", "On 16 measured polarisabilities (of hydrides, halides, three metallocenes and OsO4), ωB97M-V is off by a mean of 0.31 Å³ (3.6%), which passes the limit of 6% that was set beforehand, as do its trends. It had no case like this one, so this counts as unchecked."], "doubts": ["Some of these results are doubtful; see the notes after them."], "vertical_ionisation_energy_eV": {"ωB97M-V": 7.21, "PBE0-D3(BJ)": 7.37, "r²SCAN-D4": 7.36, "B2GP-PLYP-D3(BJ)": 6.96, "CCSD(T)": 7.14}, "Hartree–Fock_orbitals_[binding_eV,kinetic_eV,electrons]": [[7.4, 37.7, 1, "moved to the ionisation energy"], [8.8, 41.1, 1], [9.4, 44.2, 2], [9.6, 46.1, 1], [10.8, 57.5, 1], [11.2, 59.0, 1], [15.3, 48.1, 2], [16.2, 50.4, 2], [16.5, 55.1, 1], [17.0, 51.0, 3], [17.5, 51.4, 4], [18.2, 51.7, 1], [18.2, 57.9, 2], [19.4, 65.2, 1], [19.6, 55.4, 2], [21.2, 67.4, 2], [22.0, 64.3, 2], [23.6, 69.3, 1], [27.1, 73.5, 1], [40.0, 75.4, 3], [40.7, 77.1, 2], [42.2, 76.6, 1], [53.0, 49.0, 3], [54.5, 48.6, 3], [93.6, 36.2, 2], [309.4, 436.2, 4], [426.5, 602.0, 2], [561.2, 794.4, 6]], "BEB_cross_section_Å²": {"8 eV": 0.1, "10 eV": 0.556, "12 eV": 1.39, "15 eV": 2.58, "20 eV": 4.71, "30 eV": 8.6, "50 eV": 12.1, "70 eV": 13.2, "100 eV": 13.2, "200 eV": 11.1, "500 eV": 6.82, "1000 eV": 4.22}, "its_peak": {"eV": 85, "Å²": 13.3}, "BEB_rate_coefficient_for_Maxwellian_electrons_m³_per_s": {"kT = 2 eV": {"value": 7.1e-16, "with_the_methods'_highest_and_lowest_ionisation_energies": [6.8e-16, 7.8e-16]}, "kT = 3 eV": {"value": 4e-15, "with_the_methods'_highest_and_lowest_ionisation_energies": [3.9e-15, 4.3e-15]}, "kT = 5 eV": {"value": 2e-14, "with_the_methods'_highest_and_lowest_ionisation_energies": [2e-14, 2.1e-14]}, "kT = 10 eV": {"value": 9.2e-14, "with_the_methods'_highest_and_lowest_ionisation_energies": [9.1e-14, 9.3e-14]}}, "on_G₀W₀'s_levels": {"G₀W₀_levels_[binding_eV,kinetic_eV,electrons,make-up]": [[7.0, 42.5, 1, "34% W 5d, 21% O 2p"], [8.3, 47.2, 3, "60% W 5d, 28% O 2p"], [8.7, 50.5, 2, "53% W 5d, 36% O 2p"], [9.1, 54.3, 1, "42% O 2p, 40% W 5d"], [14.5, 55.1, 3, "58% O 2p, 23% C 2p"], [15.0, 53.7, 4, "55% O 2p, 25% C 2p"], [15.2, 51.0, 5, "50% O 2p, 20% C 2p"], [15.6, 51.5, 4, "47% O 2p, 21% N 2p"], [16.3, 67.1, 2, "46% O 2p, 21% N 2p"], [18.2, 67.9, 2, "47% O 2p, 22% C 2s"], [18.6, 61.2, 2, "34% O 2p, 29% C 2s"], [21.1, 72.5, 1, "36% N 2s, 21% O 2s"], [21.6, 72.9, 1, "37% N 2s, 21% O 2s"], [33.8, 78.1, 4, "57% O 2s"], [34.7, 75.7, 2, "46% O 2s, 26% N 2s"], [48.5, 49.1, 6, "96% W 5p", "DFT's"], [83.9, 36.9, 2, "95% W 5s", "DFT's"], [282.7, 435.4, 4, "99% C 1s", "DFT's"], [395.8, 601.4, 2, "100% N 1s", "DFT's"], [524.5, 793.7, 6, "100% O 1s", "DFT's"]], "BEB_cross_section_Å²": {"8 eV": 0.121, "10 eV": 1.02, "12 eV": 2.11, "15 eV": 3.49, "20 eV": 6.64, "30 eV": 11.2, "50 eV": 15.0, "70 eV": 16.1, "100 eV": 16.0, "200 eV": 13.2, "500 eV": 7.99, "1000 eV": 4.92}, "its_peak": {"eV": 80, "Å²": 16.2}, "BEB_rate_coefficient_for_Maxwellian_electrons_m³_per_s": {"kT = 2 eV": 1.1e-15, "kT = 3 eV": 5.9e-15, "kT = 5 eV": 2.8e-14, "kT = 10 eV": 1.2e-13}, "agreement": "Its first level, at 7.04 eV, is 1% below ωB97M-V's vertical ionisation energy without its spin–orbit shift. Its peak is 22% above that on Hartree–Fock's levels, and its rate at kT = 3 eV is 47% above theirs."}, "in_ωB97M-V": {"dipole_moment_D": 5.26, "mean_polarisability_Å³": "It has no value, since the dipole didn't change linearly with the field."}, "atoms_in_ωB97X-D3(BJ)_Å": "W 0.000 0.000 0.000; C 1.668 -0.819 -0.569; O 2.668 -1.303 -0.865; C 1.141 1.557 0.260; O 1.855 2.423 0.522; N 0.077 -0.739 1.630; O 0.330 -1.129 2.712", "notes_on_the_results": {"doubts": ["In the reference determinant of B2GP-PLYP-D3(BJ), W(CO)2(NO) is a mixture of spins (⟨S²⟩ is 0.92, against 0.75 for a pure doublet), which makes B2GP-PLYP-D3(BJ) less sure."]}, "run_times": ["ωB97X-D3(BJ) relaxations of a neutral species, with its vibrations, and its single points in four functionals and with spin–orbit coupling, and its ions at that structure, its Hartree–Fock orbitals and its dipole in small fields, in PySCF (7 atoms): 1,480 s on 8 vCPUs (AMD EPYC).", "ωB97X-D3(BJ) single points of a neutral and its cation, with the neutral's Hartree–Fock orbitals and G0W0 levels, in PySCF (7 atoms): 128 s on 8 vCPUs (AMD EPYC)."]}